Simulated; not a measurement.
{"formula": "CsNa2CuCl4", "space_group": "Cmcm", "property": "band gap", "method": {"name": "HSE06, without phonons or spin–orbit coupling, but for the values that name the coupling", "program": "dft"}, "notes": ["Coordinates of k are in the reciprocal axes of the conventional cell.", "The remaining notes are on the crystal's structure and ground state.", "r²SCAN binds monovalent Cu in halides too weakly against divalent Cu and the metal, by 0.3 to 0.5 eV for each Cu atom in our tests against measurement. So it makes the real CuCl, CuBr and CuI unstable, and halides with less Cu too stable."], "structure": {"cell": {"a": 4.043, "b": 14.145, "c": 13.922}, "sites": [["Cs", "4c", 0, 0.1059, 0.25], ["Na", "8f", 0, 0.3716, 0.0499], ["Cu", "4c", 0, 0.8299, 0.25], ["Cl", "4a", 0, 0, 0], ["Cl", "4c", 0, 0.4145, 0.25], ["Cl", "8f", 0, 0.2551, 0.6099]], "relaxed_in": "r²SCAN+rVV10", "starting_structure": "a calculated one from the Alexandria database"}, "values": {"band_gap_eV": 4.29, "gap_type": "indirect, but nearly direct", "valence_top_at": "zone-boundary point k = (0, 1, 0.5)", "conduction_bottom_at": "Γ", "least_direct_gap_eV": 4.32, "least_direct_gap_at": "Γ", "band_gap_with_spin_orbit_eV": 4.24}, "ground_state": {"method": "r²SCAN+rVV10", "program": "dft", "energy_above_hull_meV_per_atom": 30, "band_gap_eV": 2.92, "magnetic_order": "none"}, "notes_on_the_results": {"notes": ["The gap with spin–orbit coupling is HSE06's, less the 0.05 eV that the coupling takes from the gap in r²SCAN on this structure."], "on_the_method": {"known_error": "In our tests on ten ionic halides to which it gave 4 to 6 eV, HSE06 was 1.1 to 2.6 eV narrower than the measured band gap."}}, "run_times": {"this_property": ["HSE06 single point with band energies (16 atoms, 24 k-points, bands at 3 k-points): 30 s on 16 vCPUs (Intel Xeon).", "r²SCAN single point, 2 runs (16 atoms): 12 s (24 k-points) and 26 s (96 k-points) on 4 vCPUs (Intel Xeon).", "r²SCAN single point with band energies (16 atoms, 24 k-points, bands at 60 k-points): 34 s on 16 vCPUs (Intel Xeon).", "r²SCAN single point with band energies (16 atoms, 24 k-points, bands at 14 k-points): 20 s on 4 vCPUs (Intel Xeon).", "r²SCAN+SOC single point with band energies (16 atoms, 24 k-points, with a search for the band edges over many further k-points): 17 s on 16 vCPUs (Intel Xeon).", "Together these used 25 vCPU-minutes.", "Of these, the runs added for a study of the band edges with spin–orbit coupling (methods run: r²SCAN, r²SCAN+SOC) used 17 vCPU-minutes.", "A calculation may also rest on runs that weren't added for it."]}}